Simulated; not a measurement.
{"film": "amorphous InGaZnO₄ (cooled at 3 K/ps)", "defect": "an oxygen vacancy", "method": "Plane-wave PAW DFT in VASP 6.6.1, with the potentials In_d, Ga_d_GW, Zn, O and H, at 450 eV, in a periodic amorphous cell of about 72 metal atoms, made self-consistent at the one k-point (¼, ¼, ¼). Each run begins with a rough one in PBEsol, which in a charged cell gives a BRMIX warning, as it starts from neutral atoms. Every run is a single point at a structure that r²SCAN relaxed in our DFT code, in a cell that a learned potential had quenched. A defect's structure is a minimum from a search about one site. It needn't be the lowest there, nor its charge the stable one. The cell has one defect for about 100 O, and a uniform background cancels any charge. Its O are matched to the perfect film's by the least movement, which also names any vacant site, and a distance from the defect is from the nearest of that site and its H. r²SCAN and LAK are meta-GGAs, and HSE06 is a screened hybrid. A hyperfine coupling, as ESR or ENDOR sees it, is between the cell's one unpaired electron and a nucleus, with the atoms at rest, scalar relativity and no spin–orbit coupling. It has an isotropic (Fermi contact) part and a dipolar one, and its principal values include both. The core's polarisation is included for O, and left out for the metals. The nuclear g-factors are 5.586 for ¹H, −0.758 for ¹⁷O, 1.231 for ¹¹⁵In, 1.344 for ⁶⁹Ga and 0.350 for ⁶⁷Zn, from PySCF's table. An atom's spin is that within its own sphere, so the atoms' spins add up to less than one, and H's small sphere holds only about 37% of a neutral H atom's. The spread is the share of the atoms over which the spin lies, by the participation ratio of their spins' sizes. The pattern's standard deviation is that in field of all the ESR lines together, resolved splittings included, from the couplings of all the cell's In, Ga and H, taken as those isotopes, over all directions, at a g of 2 and in a much greater field. It isn't one line's width, and where one nucleus gives most of it, ESR may see separate lines. In, Ga and Zn count as bonded to O within 2.65, 2.35 and 2.5 Å, and to H within 2.45, 2.2 and 2.25, and H to O within 1.3.", "film's_making": "The film is modelled by 8 cubic, periodic and stoichiometric cells of 168 atoms, with no surface and no hydrogen of their own. A learned potential cooled each from a melt, at 3 K/ps from 1,900 to 700 K, at no pressure. r²SCAN relaxed the cells to zero pressure, though a cube keeps a shear stress of about 1 GPa, and aged them: it put a vacancy (neutral, and +2) or a proton at each O, or a hydride beside each metal atom, relaxed, undid that and relaxed again, and kept any form that was over 0.04 eV lower with no O–O or metal–metal bond. A wider search can still find lower ones. A sputtered or ALD film isn't made so, and its structure may differ.", "known_errors": "Such a form is almost never the stable one, and many sites have none. Of about 2,100, 99% lay over the mean of the two neighbouring charges in HSE06, and a neutral H atom by 1.7 to 3.2 eV. In eight small radicals in r²SCAN, each element's largest principal values were on average within 3% of those of PySCF with all electrons. In another, whose spin lies in a p orbital of O, r²SCAN's isotropic part there was 50% too large, and HSE06's 4%. At a Zn with spin in its d shell, the core's term that is left out can exceed the isotropic coupling. In six defects' cells in r²SCAN, four k-points moved the largest isotropic coupling by at most 3%, though in three the gap closed, so a larger cell, which wasn't tried, might not hold the electron so. LAK's and HSE06's values are at r²SCAN's structure, and would differ at their own. No second code has repeated a film.", "lab_check": "Against the largest principal values at ten nuclei, of interstitial Zn in ZnSe, H in CaF₂, muonium in MgO and the radicals ZnH, GaO and InO, HSE06's median miss was 5%, with eight within 30%, which passes our bars of 15% and three quarters. r²SCAN's was 5%, and LAK's 6%. But the only Ga and In among them, in GaO and InO, were 46 and 68% too small in HSE06, 30 and 44% in r²SCAN, and 10 and 12% in LAK. We found no measured coupling of a vacancy, or in a film.", "series": "Hyperfine couplings: oxygen vacancies in amorphous InGaZnO₄ (cooled at 3 K/ps)", "cell": {"name": "cell 3, site 72", "atoms_with_no_defect": "In24 Ga24 Zn24 O96", "side_Å": 12.85, "film's_density_g/cm³": 5.88}, "charge": "+1", "metals_about_the_vacant_site_in_the_perfect_film": "InGaZn2", "atoms_within_4_Å_of_the_defect_or_described_below,_by_their_numbers_in_this_cell,_xyz_in_Å": "the vacant site: 0.00 0.00 0.00; Ga 43: -0.03 1.71 0.63; Zn 51: 1.05 0.37 -1.81; O 118: -1.92 -0.30 0.96; Zn 69: -2.05 -1.38 -0.55; O 99: 2.18 -0.31 1.35; In 15: 0.59 -1.26 2.18; O 107: 0.39 1.25 2.46; O 142: 2.29 -1.10 -1.32; O 97: -1.61 2.50 0.19; O 149: -0.84 -2.49 -1.52; O 136: 1.46 2.76 0.30; O 143: -0.14 -0.12 -3.25; O 77: -3.08 0.23 -1.56; Ga 31: 3.33 -1.12 0.20; In 3: -3.36 1.25 0.38; O 88: -1.19 -1.65 3.09; O 123: 1.69 2.09 -2.57; Zn 71: 2.52 1.38 2.38; O 125: 0.44 -3.48 1.44; In 17: -1.93 0.97 -3.14; Ga 46: -2.76 -0.56 2.66; In 5: 0.67 -1.04 -4.97", "about_this_form": ["In r²SCAN this form's highest filled level lies over the conduction edge or within 0.6 eV of it, so in a larger cell the band may take its electrons."], "electrons": "one more than O²⁻, OH⁻, H⁻ and H₂ need", "spin's_spread": {"r²SCAN": 0.055, "LAK": 0.055, "HSE06": 0.044}, "atom_with_the_most_spin_in_its_sphere": {"r²SCAN": "Ga 43", "LAK": "Ga 43", "HSE06": "Ga 43"}, "nuclei,_which_are_any_H_and_the_atoms_with_the_most_spin_or_contact_density": [{"nucleus": "⁶⁹Ga of atom 43", "neighbours": "O at 1.81, 1.85 and 1.94 Å; nearest metal Zn at 2.99 Å", "from_the_defect_Å": 1.82, "in_the_perfect_film": "O at 1.81, 1.84, 1.88 and 1.92 Å; nearest metal Zn at 3.07 Å", "moved_from_there_Å": 0.1, "spin_in_s,_p_and_d": {"r²SCAN": "0.070 0.075 0.011", "LAK": "0.071 0.075 0.010", "HSE06": "0.075 0.081 0.013"}, "isotropic_coupling_MHz": {"r²SCAN": 1354, "LAK": 1390, "HSE06": 1422}, "principal_values_MHz": {"r²SCAN": [1302, 1304, 1455], "LAK": [1333, 1335, 1501], "HSE06": [1366, 1369, 1532]}}, {"nucleus": "⁶⁷Zn of atom 51", "neighbours": "O at 1.93, 1.98 and 1.99 Å; nearest metal Ga at 2.99 Å", "from_the_defect_Å": 2.12, "in_the_perfect_film": "O at 1.94, 1.99, 2.02 and 2.06 Å; nearest metal Zn at 3.07 Å", "moved_from_there_Å": 0.18, "spin_in_s,_p_and_d": {"r²SCAN": "0.037 0.037 0.008", "LAK": "0.037 0.038 0.010", "HSE06": "0.040 0.039 0.008"}, "isotropic_coupling_MHz": {"r²SCAN": 166, "LAK": 159, "HSE06": 172}, "principal_values_MHz": {"r²SCAN": [158, 159, 181], "LAK": [150, 151, 175], "HSE06": [163, 164, 187]}}, {"nucleus": "¹⁷O of atom 136", "neighbours_(and_how_many_O_each_metal_has)": "Ga at 1.85 Å (3 O), Ga at 1.90 Å (5 O), Zn at 1.98 Å (5 O)", "from_the_defect_Å": 3.13, "in_the_perfect_film": "Ga at 1.84 Å (4 O), Ga at 1.90 Å (5 O), Zn at 1.98 Å (5 O)", "moved_from_there_Å": 0.06, "spin_in_s,_p_and_d": {"r²SCAN": "0.006 0.049 0.000", "LAK": "0.006 0.052 0.000", "HSE06": "0.006 0.049 0.000"}, "isotropic_coupling_MHz": {"r²SCAN": -53.5, "LAK": -56.1, "HSE06": -55.3}, "principal_values_MHz": {"r²SCAN": [-43.4, -43.6, -73.5], "LAK": [-46.2, -46.4, -75.9], "HSE06": [-45.0, -45.3, -75.6]}}, {"nucleus": "¹⁷O of atom 97", "neighbours_(and_how_many_O_each_metal_has)": "Ga at 1.81 Å (3 O), Zn at 1.89 Å (4 O), In at 2.16 Å (6 O)", "from_the_defect_Å": 2.97, "in_the_perfect_film": "Ga at 1.81 Å (4 O), Zn at 1.91 Å (4 O), In at 2.16 Å (6 O)", "moved_from_there_Å": 0.12, "spin_in_s,_p_and_d": {"r²SCAN": "0.005 0.043 0.000", "LAK": "0.005 0.047 0.000", "HSE06": "0.005 0.042 0.000"}, "isotropic_coupling_MHz": {"r²SCAN": -43.8, "LAK": -45.1, "HSE06": -44.8}, "principal_values_MHz": {"r²SCAN": [-34.7, -35.3, -61.2], "LAK": [-36.0, -36.3, -62.9], "HSE06": [-35.6, -36.2, -62.6]}}, {"nucleus": "¹¹⁵In of atom 5", "neighbours": "O at 2.06, 2.11, 2.13, 2.20, 2.26 and 2.39 Å; nearest metal In at 3.07 Å", "from_the_defect_Å": 5.12, "in_the_perfect_film": "O at 2.07, 2.09, 2.11, 2.19, 2.27 and 2.38 Å; nearest metal In at 3.07 Å", "moved_from_there_Å": 0.02, "spin_in_s,_p_and_d": {"r²SCAN": "0.003 0.002 0.000", "LAK": "0.003 0.002 0.001", "HSE06": "0.003 0.002 0.000"}, "isotropic_coupling_MHz": {"r²SCAN": 98, "LAK": 82, "HSE06": 84}, "principal_values_MHz": {"r²SCAN": [96, 96, 102], "LAK": [80, 80, 87], "HSE06": [82, 82, 88]}}, {"nucleus": "¹¹⁵In of atom 15", "neighbours": "O at 2.03, 2.04, 2.13, 2.34 and 2.54 Å; nearest metal Zn at 3.28 Å", "from_the_defect_Å": 2.59, "in_the_perfect_film": "O at 2.05, 2.07, 2.24, 2.29, 2.34 and 2.56 Å; nearest metal Ga at 3.21 Å", "moved_from_there_Å": 0.32, "spin_in_s,_p_and_d": {"r²SCAN": "0.004 0.000 0.001", "LAK": "0.003 0.000 0.001", "HSE06": "0.003 0.000 0.001"}, "isotropic_coupling_MHz": {"r²SCAN": 114, "LAK": 84, "HSE06": 92}, "principal_values_MHz": {"r²SCAN": [113, 113, 117], "LAK": [82, 83, 86], "HSE06": [90, 91, 95]}}], "ESR_pattern's_standard_deviation_mT": {"whole": {"r²SCAN": 57.5, "LAK": 57.5, "HSE06": 58.8}, "without_the_nucleus_that_adds_most": {"r²SCAN": 19.3, "LAK": 14.7, "HSE06": 14.9}}, "run_times": ["r²SCAN single point with spin, and hyperfine couplings, in VASP (167 atoms): 1,531 s on 16 vCPUs (AMD EPYC).", "LAK single point with spin, and hyperfine couplings, in VASP (167 atoms): 1,282 s on 16 vCPUs (Intel Xeon).", "HSE06 single point with spin, and hyperfine couplings, in VASP (167 atoms): 3,397 s on 32 vCPUs (Intel Xeon)."]}